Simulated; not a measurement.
{"formula": "Pu2SeF4", "space_group": "R-3m", "property": "magnetic ground state among collinear orders", "method": {"name": "r²SCAN", "program": "dft", "known_error": "On compounds of Ce, Yb and the actinides in our tests, it told rightly whether a magnet has a net moment or is an antiferromagnet in 29 of 41, and gave moments to 30 of 43 that have no magnetic order."}, "notes": ["The moments are spins alone, and a site's is that within a sphere whose radius is about 0.4 of its atom's shortest bond.", "The values with spin–orbit coupling rest on a further run, with no atom moved and the spins started along c. All the others leave it out. A small change in an actinide's spin doesn't show that the coupling matters little.", "A partly filled 5f shell has several states in r²SCAN, and a calculation can end in one that is up to 0.1 eV per atom above the lowest, with another gap and another ranking of the magnetic orders.", "The moments on plutonium are the spins alone, without the orbital moment, which opposes the spin and is usually as large or larger. The real moments on plutonium, and their order, may be quite different, or they may vanish. With five 5f electrons plutonium's real moment is about 1 μB at most, and with six it is zero, so a larger spin here doesn't mean a larger real moment.", "r²SCAN puts the filled 5f levels of plutonium too high and the empty ones too low, so the real gap may be much wider than r²SCAN's, as it was by 1.5 to 2 eV in our tests of three dioxides.", "The ground state's two gaps alone don't show whether spin–orbit coupling has inverted the bands.", "With spin–orbit coupling a gap in r²SCAN is usually too narrow, unless the bands are inverted, so it needn't be nearer the real one than the gap without."], "caution": "Some of these results are doubtful; see the notes after them.", "structure": {"cell": {"a": 4.124, "c": 22.682}, "sites": [["Pu", "6c", 0, 0, 0.2434], ["Se", "3a", 0, 0, 0], ["F", "6c", 0, 0, 0.1383], ["F", "6c", 0, 0, 0.4308]], "relaxed_in": "r²SCAN", "starting_structure": "a calculated one from the Alexandria database"}, "values": {"magnetic_order": "ferromagnetic", "kind_of_order_is_decided_in_this_method": false, "net_moment_μB_per_formula_unit": 10.0, "magnetisation_T": 1.05, "site_moments_μB": {"Pu": 4.46, "Se": -0.05}, "with_spin_orbit": {"sizes_of_spin_moments_μB": {"Pu": 4.29}, "net_spin_moment_μB_per_formula_unit": 9.69}, "without_it_on_the_same_k_points": {"sizes_of_spin_moments_μB": {"Pu": 4.46}, "net_spin_moment_μB_per_formula_unit": 10.0}, "list_of_orders_from_another_structure_or_filling": [{"order": "spins opposed in none of the Pu–Pu pairs at 4.10 Å, none at 4.20 Å, all at 4.71 Å, all at 6.23 Å and all at 6.29 Å", "energy_meV_per_magnetic_atom": -0.3}, {"order": "parallel spins", "energy_meV_per_magnetic_atom": 0}, {"order": "spins opposed in none of the Pu–Pu pairs at 4.10 Å, all at 4.20 Å, all at 4.71 Å, all at 6.23 Å and all at 6.29 Å", "energy_meV_per_magnetic_atom": 0.5}, {"order": "spins opposed in none of the Pu–Pu pairs at 4.10 Å, all at 4.20 Å, none at 4.71 Å, none at 6.23 Å and none at 6.29 Å", "energy_meV_per_magnetic_atom": 0.8}]}, "ground_state": {"method": "r²SCAN", "program": "dft", "energy_above_hull_meV_per_atom": 5}, "notes_on_the_results": {"notes": ["By their coarse meshes of k-points, the list's energies can be several meV off.", "The runs in the list of orders had another structure, spin state or filling of the orbitals than the ground state, so their energies don't measure the coupling of its spins.", "The magnetic order is undecided, since the lowest states are too close to rank with confidence. One of them has opposed spins and no net moment, and the values are for another. The pairs that Se bridges at over 140° are Pu–Se–Pu at 6.27 Å (180°).", "No state is clearly lower than this one, of those found from 20 collinear starts. The list's distances and energies, per Pu, are from rougher runs with fewer k-points, on one structure close to the final one. With the full k-points, the best other state lies 0.2 meV per Pu lower. That is so slight that parallel spins are shown by convention. In the rougher runs, an opposed order at +0.5 meV per Pu has a gap in r²SCAN that is 0.50 eV wider than parallel spins'. Its orbitals stay ordered only under a strain of 1.5%, more than they cause, so that was kept, and its energy is a little above its minimum. The list leaves out further states, from +3.5 up.", "Parallel spins gain 133 meV per Pu on leaving the crystal's symmetry, under which the electrons share a degenerate level's orbitals equally. That comes from filling some of those orbitals rather than others, together with the distortion, and mostly from the filling if the atoms hardly move.", "Spin–orbit coupling, which the search of orders leaves out, splits an f shell's levels by itself, so the real crystal may gain nothing by distorting.", "A distortion to a lower symmetry strains the crystal by up to 1.1%, which is averaged out in the structure that is given. Before that averaging, Pu has 7 F at 2.36 to 2.63 Å."]}}